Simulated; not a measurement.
{"film": "amorphous InGaZnO₄ (cooled at 270 K/ps)", "defect": "two H in an oxygen vacancy", "method": "Plane-wave PAW DFT in VASP 6.6.1, with the potentials In_d, Ga_d_GW, Zn, O and H, at 450 eV, in a periodic amorphous cell of about 72 metal atoms, made self-consistent at the one k-point (¼, ¼, ¼). Each run begins with a rough one in PBEsol, which in a charged cell gives a BRMIX warning, as it starts from neutral atoms. Every run is a single point at a structure that r²SCAN relaxed in our DFT code, in a cell that a learned potential had quenched. A defect's structure is a minimum from a search about one site. It needn't be the lowest there, nor its charge the stable one. The cell has one defect for about 100 O, and a uniform background cancels any charge. Its O are matched to the perfect film's by the least movement, which also names any vacant site, and a distance from the defect is from the nearest of that site and its H. r²SCAN and LAK are meta-GGAs, and HSE06 is a screened hybrid. A quadrupole coupling, as NMR sees it, is C_Q = eQV_zz/h, where V_zz is the largest principal value in size of the electric field gradient at the nucleus, with the atoms at rest and no spin. η is that tensor's asymmetry, from 0 to 1, and near 1 the sign of C_Q means little. Q is 2.85783 for ²H, −25.58 for ¹⁷O, 772 for ¹¹⁵In, 107 for ⁷¹Ga and 122 for ⁶⁷Zn, in mb (Pyykkö, Mol. Phys. 116, 1328, 2018), the last good to 8%. The cores are frozen, so their polarisation is left out. The atoms described are any H, any hydroxyl's O, the nearest metal to any H on metal and, where electrons are trapped, the nearby metal or pair of metals whose spheres gain most s electrons in r²SCAN. Beside an H, those must also match the metals that hold the electrons in our DFT code. If that leaves no O or no metal, the most changed one is added, which is that within 4 Å whose 1s level the defect moves most, up or down. In, Ga and Zn count as bonded to O within 2.65, 2.35 and 2.5 Å, and to H within 2.45, 2.2 and 2.25, and H to O within 1.3.", "film's_making": "The film is modelled by 8 cubic, periodic and stoichiometric cells of 168 atoms, with no surface and no hydrogen of their own. A learned potential cooled each from a melt, at 270 K/ps from 1,900 to 700 K, at no pressure. r²SCAN relaxed the cells to zero pressure, though a cube keeps a shear stress of about 1 GPa, and aged them: it put a vacancy (neutral, and +2) or a proton at each O, or a hydride beside each metal atom, relaxed, undid that and relaxed again, and kept any form that was over 0.04 eV lower with no O–O or metal–metal bond. A wider search can still find lower ones. A sputtered or ALD film isn't made so, and its structure may differ.", "known_errors": "Against PySCF's r²SCAN with all electrons in 11 small molecules, the gradients at In, Ga and Zn were on average 10 to 12% too small with the usual potentials, and 2 to 4% with semicore ones, which free the next s and p shells. With either they were about 4% too small at O, and 3% too large at H. In four cells of amorphous InGaZnO₄, semicore potentials raised In's by 10%, Ga's by 9% and Zn's by 4%. No value here is corrected for that. In five defects' cells with the usual potentials, a cutoff of 600 eV or four k-points moved an element's in r²SCAN by under 1% on average. No larger cell was tried, and no second code has repeated a film.", "lab_check": "Against seven measured couplings of Zn, Ga and O in crystalline oxides and hydroxides, r²SCAN's median miss was 20%, which misses our bar of 15%, LAK's 20% and HSE06's 18%. r²SCAN's were 20 to 26% too small at three Ga, 43% at the one Zn, and up to 17% too large at three O. With semicore potentials, which we tried afterwards, its median miss was 18%. We found none at In or H, or in a film.", "series": "Quadrupole couplings: pairs of H in oxygen vacancies in amorphous InGaZnO₄ (cooled at 270 K/ps)", "cell": {"name": "cell 5, site 122", "atoms_with_no_defect": "In24 Ga24 Zn24 O96", "side_Å": 12.91, "film's_density_g/cm³": 5.75}, "charge": "0", "hydrogen_is": "two H on metals", "metals_about_the_vacant_site_in_the_perfect_film": "Ga2Zn", "atoms_within_4_Å_of_the_defect_or_described_below,_by_their_numbers_in_this_cell,_xyz_in_Å": "the vacant site: -0.15 -0.43 -2.69; H 167: 0.00 0.00 0.00; H 168: 0.20 -0.09 -2.63; Ga 33: 1.05 0.28 1.19; Ga 31: 1.77 -0.18 -2.21; Zn 50: -1.21 0.51 -1.54; Ga 27: -1.58 -0.73 -4.38; O 130: -0.63 -2.24 -4.07; O 106: -2.53 0.47 -3.22; O 150: 2.03 1.24 -1.10; O 123: 0.05 1.66 2.07; O 148: 1.62 -1.42 1.60; O 131: -2.40 -0.90 -0.84; Zn 53: 1.05 -2.57 0.05; O 153: 2.17 -1.73 -1.40; O 133: -0.84 2.38 -1.35; Zn 61: -1.03 2.61 0.60; O 107: 2.94 0.21 -3.67; O 88: -1.00 0.72 -5.27; O 89: 2.57 1.39 1.46; O 80: -1.87 -0.69 2.61; O 92: -2.66 1.57 1.28; O 129: -0.63 -3.29 0.54; In 15: -3.37 -0.49 1.10; In 20: 0.99 -3.40 -4.37; In 18: 1.24 3.17 -1.48; O 72: 1.35 -0.57 -6.06; O 138: 1.13 3.42 -3.49; Zn 64: -2.24 -2.96 -0.34; In 0: -3.92 -0.74 -2.31; Ga 37: 2.94 -0.88 -5.18; Ga 30: 0.46 1.43 -6.15; O 105: -3.11 -1.76 -4.75; In 8: -1.65 1.34 3.24; O 145: 0.67 3.83 0.38", "about_this_form": ["The perfect film here is a lower form of the cell, to which the search for this defect led.", "The film doesn't go back once this defect is undone, so its changes include a lasting rearrangement."], "nuclei": [{"nucleus": "²H of atom 167", "is": "an H on metal", "neighbours_(and_how_many_O_each_metal_has)": "Ga at 1.61 Å (3 O), Zn at 2.02 Å (3 O); nearest O at 2.62 and 2.65 Å", "C_Q_MHz": {"r²SCAN": 0.073, "LAK": 0.076, "HSE06": 0.075}, "η": {"r²SCAN": 0.07, "LAK": 0.08, "HSE06": 0.08}}, {"nucleus": "²H of atom 168", "is": "an H on metal", "neighbours_(and_how_many_O_each_metal_has)": "Ga at 1.63 Å (3 O), Zn at 1.88 Å (3 O); nearest O at 2.71 and 2.74 Å", "C_Q_MHz": {"r²SCAN": 0.068, "LAK": 0.071, "HSE06": 0.07}, "η": {"r²SCAN": 0.32, "LAK": 0.32, "HSE06": 0.32}}, {"nucleus": "¹⁷O of atom 150", "is": "the most changed O within 4 Å", "neighbours_(and_how_many_O_each_metal_has)": "Ga at 1.82 Å (3 O), Ga at 1.95 Å (5 O), In at 2.12 Å (5 O)", "from_the_defect_Å": 2.63, "in_the_perfect_film": "Ga at 1.84 Å (4 O), Ga at 1.96 Å (4 O), In at 2.24 Å (5 O)", "moved_from_there_Å": 0.59, "in_the_perfect_film_in_r²SCAN": {"C_Q_MHz": 4.48, "η": 0.68}, "C_Q_MHz": {"r²SCAN": 3.93, "LAK": 3.74, "HSE06": 4.09}, "η": {"r²SCAN": 0.62, "LAK": 0.61, "HSE06": 0.62}}, {"nucleus": "⁷¹Ga of atom 33", "is": "the nearest metal to an H on metal", "neighbours": "O at 1.84, 1.90 and 1.92 Å; H at 1.61 Å; nearest metal Zn at 3.08 Å", "from_the_defect_Å": 1.62, "in_the_perfect_film": "O at 1.80, 1.85, 1.85 and 1.96 Å; nearest metal Ga at 3.08 Å", "moved_from_there_Å": 0.37, "in_the_perfect_film_in_r²SCAN": {"C_Q_MHz": -24.9, "η": 0.78}, "C_Q_MHz": {"r²SCAN": 34.2, "LAK": 34.3, "HSE06": 35.1}, "η": {"r²SCAN": 0.11, "LAK": 0.11, "HSE06": 0.08}}, {"nucleus": "⁷¹Ga of atom 31", "is": "the nearest metal to an H on metal", "neighbours": "O at 1.80, 1.82 and 1.91 Å; H at 1.63 Å; nearest metal Zn at 3.13 Å", "from_the_defect_Å": 1.63, "in_the_perfect_film": "O at 1.84, 1.84, 1.85 and 1.90 Å; nearest metal In at 2.99 Å", "moved_from_there_Å": 0.17, "in_the_perfect_film_in_r²SCAN": {"C_Q_MHz": 6.8, "η": 0.96}, "C_Q_MHz": {"r²SCAN": -14.3, "LAK": -14.4, "HSE06": -15.1}, "η": {"r²SCAN": 0.89, "LAK": 0.88, "HSE06": 0.83}}], "other_atoms_within_4_Å": {"columns": "the atom (and its neighbours), its distance from the defect in Å, C_Q in MHz in the perfect film in r²SCAN, the same here in r²SCAN, LAK and HSE06, and η here in r²SCAN", "rows": ["Zn 50 (3 O and 2 H, was 4 O) 1.83 -21.0 -27.5 -28.0 -28.7 0.33", "Ga 27 (4 O, was 5 O) 2.23 -18.4 29.1 29.3 30.0 0.74", "O 130 (InGaZn) 2.32 -3.86 -5.61 -5.19 -5.89 0.49", "O 106 (In2GaZn) 2.61 3.05 2.54 2.42 2.69 0.22", "O 123 (In2GaZn) 2.66 -3.88 -2.21 -2.17 2.33 0.98", "O 148 (InGaZn) 2.68 5.46 4.80 4.33 5.09 0.83", "O 131 (In2Zn2) 2.69 2.11 1.23 1.17 1.24 0.07", "Zn 53 (4 O) 2.78 27.4 -24.2 -24.3 -25.5 0.84", "O 153 (InGaZn, was In2GaZn) 2.84 2.06 4.77 4.40 4.98 0.52", "O 133 (In2Zn2) 2.86 -2.60 -2.83 -2.69 -2.88 0.77", "Zn 61 (5 O) 2.87 14.7 15.5 15.8 15.4 0.52", "O 107 (Ga3) 2.94 6.61 6.32 5.93 6.52 0.07", "O 88 (Ga2Zn) 2.95 -4.45 -5.04 -4.81 -5.21 0.62", "O 89 (In2Ga2) 3.27 1.46 1.43 1.30 1.51 0.64", "O 80 (In2Ga) 3.28 4.12 4.01 3.70 4.21 0.23", "O 92 (In2Zn2) 3.34 -3.17 -3.21 -3.06 -3.33 0.21", "O 129 (Zn3) 3.39 5.93 5.78 5.40 5.97 0.24", "In 15 (5 O) 3.58 212 211 208 225 0.17", "In 20 (4 O) 3.60 303 177 175 188 0.34", "In 18 (5 O) 3.62 306 -246 -246 -260 0.65", "O 72 (Ga3, was Ga3Zn) 3.64 -4.53 -4.92 -4.67 -5.10 0.58", "O 138 (InGaZn) 3.73 5.19 5.03 4.55 5.29 0.65", "Zn 64 (4 O) 3.73 26.4 28.3 28.8 28.7 0.87", "In 0 (4 O, was 5 O) 3.81 -364 -311 -307 -328 0.45", "Ga 37 (4 O) 3.82 -10.0 -4.3 -4.2 -4.4 0.40", "Ga 30 (5 O) 3.84 -23.0 -26.3 -26.5 -27.3 0.79", "O 105 (InGaZn, was In2GaZn) 3.84 -2.73 -2.65 -2.45 -2.80 0.92", "In 8 (6 O) 3.88 -58 148 149 154 0.86", "O 145 (In3Zn) 3.91 -2.30 -2.12 -1.96 -2.29 0.75"]}, "run_times": ["r²SCAN ground state, with core levels and field gradients, in VASP, 2 runs (168 to 169 atoms): 758 to 1,267 s each on 16 vCPUs (AMD EPYC, Intel Xeon).", "LAK ground state, with core levels and field gradients, in VASP (169 atoms): 1,202 s on 16 vCPUs (AMD EPYC).", "HSE06 ground state, with core levels and field gradients, in VASP (169 atoms): 3,313 s on 16 vCPUs (AMD EPYC)."]}